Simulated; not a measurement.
{"formula": "YZrCu", "space_group": "Cmcm", "property": "relaxed structure and formation energy", "method": {"name": "r²SCAN", "program": "dft", "known_error": "On alloys and other crystals with few anions or none in our tests, it missed measured formation enthalpies by 0.05 eV per atom and volumes by 1.5% on average. Its competing phases and elements may have used any of our builds. Put on one zero, their energies agreed within 0.13 meV per atom in nine of ten, but about one magnetic run in fifty ended in another state."}, "notes": ["A learned potential took the relaxation's first steps, and DFT finished it. No distortion of lower symmetry was looked for, except any that an order of spins or orbitals brings, so the crystal may be unstable against one.", "The hull is built from a list of measured and predicted phases of these elements, in the same method. Most of those were relaxed by a learned potential and then loosely by DFT, which in a few left the potential's cell as it was.", "In our tests the cohesive energies of 22 transition metals missed by 0.4 eV per atom on average, and a compound carries its elements' errors in proportion.", "The states at the Fermi level are averaged over about 0.1 eV.", "The formation energy is relative to hcp Y (ferromagnetic in r²SCAN, unlike the real metal; the moments lower that metal by about 40 meV per Y atom), ω-Zr (lower in r²SCAN than its usual form) and fcc Cu.", "Our list of phases has no other structure of this formula, so none was compared."], "structure": {"cell": {"a": 3.406, "b": 17.425, "c": 4.432}, "sites": [["Y", "4c", 0, 0.0947, 0.25], ["Zr", "4c", 0, 0.2873, 0.25], ["Cu", "4c", 0, 0.458, 0.25]], "relaxed_in": "r²SCAN", "before_relaxation": {"source": "a calculated one from the Alexandria database", "space_group": "Cmcm", "cell": {"a": 3.425, "b": 17.476, "c": 4.435}, "sites": [["Y", "4c", 0, 0.0968, 0.25], ["Zr", "4c", 0, 0.2872, 0.25], ["Cu", "4c", 0, 0.458, 0.25]]}}, "values": {"formation_energy_eV_per_atom": -0.065, "energy_above_hull_meV_per_atom": 96, "cohesive_energy_eV_per_atom": 4.63, "band_gap_eV": 0.0, "states_at_fermi_level_per_eV_per_atom": 1.12, "unenhanced_sommerfeld_coefficient_mJ_per_K2_per_mol_of_atoms": 2.64, "density_g_per_cm3": 6.15, "volume_Å3_per_atom": 21.92, "magnetic_order": "none", "dimensions_of_bonding": 3, "is_polar": false, "nearest_neighbours_Å": {"Cu–Cu": 2.66, "Y–Cu": 2.93, "Zr–Cu": 2.98}, "neighbours": {"Y": "6 Cu (2 at 2.93 and 4 at 2.94 Å), 5 Zr (1 at 3.36 and 4 at 3.47 Å) and 2 Y at 3.41 Å", "Zr": "1 Cu at 2.98 Å, 6 Zr (4 at 3.08 and 2 at 3.41 Å) and 5 Y (1 at 3.36 and 4 at 3.47 Å) [cuboctahedron]", "Cu": "4 Cu (2 at 2.66 and 2 at 3.41 Å), 6 Y (2 at 2.93 and 4 at 2.94 Å) and 1 Zr at 2.98 Å"}, "lowest_mixture_of_other_formulas": [{"formula": "YCu", "space_group": "Pnma", "share_of_atoms": 0.667, "formation_energy_eV_per_atom": -0.242, "structure_is_from": "the Materials Project"}, {"formula": "Zr", "share_of_atoms": 0.333}], "energy_above_that_mixture_meV_per_atom": 96}, "notes_on_the_results": {"notes": ["No lower state came from starting with parallel or opposed spins."]}, "run_times": {"relaxation_and_ground_state": ["The learned potential PET-MAD, first guess at the structure, which DFT may not use (6 atoms): 9 s on 4 vCPUs (Intel Xeon).", "r²SCAN single point, 13 runs: from 15 s (6 atoms, 240 k-points, light settings) to 2.2 min (12 atoms, 140 k-points, spin-polarised, light settings) on 4 vCPUs (Intel Xeon), summing to 9.8 min.", "r²SCAN single point, 4 runs (12 atoms, 120 k-points, spin-polarised, light settings): 14 to 21 s each on 16 vCPUs (Intel Xeon), summing to 74 s.", "r²SCAN relaxation, 2 runs (6 atoms): 9 s (336 k-points, 6 steps) and 15 s (640 k-points, 4 steps) on 16 vCPUs (Intel Xeon).", "r²SCAN single point with band energies (6 atoms, 384 k-points, bands at 291 k-points): 6 s on 16 vCPUs (Intel Xeon).", "Together these used 68 vCPU-minutes."]}}